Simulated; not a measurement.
{"formula": "La2MoO6", "space_group": "I-42m", "property": "dielectric response", "method": {"name": "r²SCAN perturbation theory, at 0 K", "program": "dft", "known_error": "In our tests against measurements, in r²SCAN, electronic permittivities under 5, in transition metals' compounds, were typically 10% off (4 crystals), and static ones under 20 were 4% off (85, mostly measured at room temperature)."}, "notes": ["The indices and the reflectance, at normal incidence, hold well below the gap and above the vibrations, and the polarisability is by Clausius and Mossotti's relation.", "Tensors have x along a and y in the plane of a and b, and a Born tensor is that of the atom at its site's listed position, with a row for each direction of the field. An element's sites are numbered in the structure's order.", "The listed frequencies are harmonic, at Γ and transverse, with each degenerate set given once. Stability away from Γ wasn't calculated.", "The remaining notes are on the crystal's structure and ground state.", "A real form can lie above another if it is made at high pressure or temperature. DFT can also misrank two forms, as r²SCAN puts rutile above anatase, and hcp Co above bcc.", "In a wide-gap oxide of Ti, V, Nb, Ta, Mo or W, the gap in r²SCAN is typically 0 to 15% below the measured edge of absorption, by our tests."], "caution": "Some of these results are doubtful; see the notes after them.", "structure": {"cell": {"a": 4.288, "c": 16.214}, "sites": [["La", "4e", 0, 0, 0.3202], ["Mo", "2a", 0, 0, 0], ["O", "4d", 0, 0.5, 0.25], ["O", "8i", 0.231, 0.231, 0.0662]], "relaxed_in": "r²SCAN", "starting_structure": "a calculated one from the Materials Project"}, "values": {"static_permittivity": 14.9, "electronic_permittivity": 3.87, "ionic_permittivity": 11.0, "refractive_index": 1.97, "principal_refractive_indices": [1.967, 1.967, 1.968], "birefringence": 0.0, "reflectance_below_the_gap": 0.106, "electronic_polarisability_Å3_per_formula_unit": 17.4, "static_permittivity_tensor": [[16.6, 0, 0], [0, 16.6, 0], [0, 0, 11.4]], "electronic_permittivity_tensor": [[3.87, 0, 0], [0, 3.87, 0], [0, 0, 3.87]], "born_charges_e": [{"site": "La", "mean": 4.37, "tensor": [[4.37, -0.59, 0], [-0.59, 4.37, 0], [0, 0, 4.39]]}, {"site": "Mo", "mean": 4.28, "tensor": [[4.25, 0, 0], [0, 4.25, 0], [0, 0, 4.34]]}, {"site": "O1", "mean": -2.69, "tensor": [[-2.97, -0.02, 0], [0.02, -2.97, 0], [0, 0, -2.15]]}, {"site": "O2", "mean": -1.91, "tensor": [[-1.76, -0.96, -1.28], [-0.96, -1.76, -1.28], [-1.21, -1.21, -2.21]]}], "infrared_active_frequencies_cm-1": [48, 104, 140, 164, 256, 276, 308, 380, 401, 798, 881], "permittivity_that_each_adds": [2.82, 0.22, 0.96, 1.59, 0.1, 3.9, 0.05, 0.0, 0.66, 0.51, 0.23], "other_optical_frequencies_cm-1": [190, 199, 276, 337, 347, 954], "highest_polar_longitudinal_frequency_cm-1": 967}, "ground_state": {"method": "r²SCAN", "program": "dft", "energy_above_hull_meV_per_atom": 84, "magnetic_order": "none"}, "notes_on_the_results": {"notes": ["Of the 11.0 that the ions add to the mean permittivity, 3.90 comes from the vibration at 276 cm⁻¹ (kinetic energy 90% O), 2.82 from that at 48 cm⁻¹ (47% O, 28% La and 25% Mo) and 1.59 from that at 164 cm⁻¹ (36% La, 33% O and 31% Mo). The polar vibrations' mean frequency, weighted by what each adds and taken over inverse squares, is 89 cm⁻¹.", "The lowest optical vibration's kinetic energy is 47% O, 28% La and 25% Mo, and the highest one's 100% O.", "In this method a strain lowers the structure's energy, so it is mechanically unstable, and these values are for it undistorted.", "The remaining notes are on the crystal's structure and ground state.", "The crystal lies 84 meV per atom above another structure of this formula, one from the Materials Project in space group I4_1/acd."]}, "run_times": {"this_property": ["r²SCAN DFPT Γ-point phonons, permittivity and Born charges with their ground state (9 atoms, 64 k-points): 81 s on 16 vCPUs (AMD EPYC)."]}}